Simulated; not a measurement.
{"formula": "Ba4InSn3", "space_group": "Pmm2", "property": "electric field gradients and quadrupole couplings", "method": {"name": "r²SCAN", "program": "dft", "known_error": "In our tests on 74 crystals, 83 quadrupole couplings of various elements lay typically 10% from the measured ones, and within 25% four times in five, though small ones can be far off."}, "notes": ["The gradients are for atoms at rest. Vzz is the tensor's principal value of largest size. A coupling is the size of eQVzz/h, for the isotope's tabulated quadrupole moment Q (Stone, IAEA, INDC(NDS)-0833, 2021). A site's number counts its element's sites in the structure's order.", "Spin–orbit coupling is left out, which can move the gradients at and beside In and Sn. In our tests it moved some heavy elements' by next to nothing, and Bi's in Bi₂Se₃ by over half."], "caution": "Some of these results are doubtful; see the notes after them.", "values": {"sites": {"Ba1": {"Vzz_1e21_V_per_m2": -2.03, "asymmetry": 0.14, "isotope": "137Ba", "quadrupole_coupling_size_MHz": 11.6, "highest_NQR_line_MHz": 5.8}, "Ba2": {"Vzz_1e21_V_per_m2": 3.91, "asymmetry": 0.06, "isotope": "137Ba", "quadrupole_coupling_size_MHz": 22.3, "highest_NQR_line_MHz": 11.2}, "Ba3": {"Vzz_1e21_V_per_m2": -2.04, "asymmetry": 0.67, "isotope": "137Ba", "quadrupole_coupling_size_MHz": 11.6, "highest_NQR_line_MHz": 6.23}, "Ba4": {"Vzz_1e21_V_per_m2": -3.63, "asymmetry": 0.23, "isotope": "137Ba", "quadrupole_coupling_size_MHz": 20.7, "highest_NQR_line_MHz": 10.4}, "In": {"Vzz_1e21_V_per_m2": 4.18, "asymmetry": 0.36, "Vzz_axis": "along a", "isotope": "115In", "quadrupole_coupling_size_MHz": 78.0, "highest_NQR_line_MHz": 12.9}, "Sn1": {"Vzz_1e21_V_per_m2": -19.4, "asymmetry": 0.7}, "Sn2": {"Vzz_1e21_V_per_m2": -8.35, "asymmetry": 0.87}, "Sn3": {"Vzz_1e21_V_per_m2": -19.6, "asymmetry": 0.66}}}, "structure": {"cell": {"a": 4.762, "b": 5.31, "c": 12.83}, "sites": [["Ba", "1a", 0, 0, 0], ["Ba", "1b", 0, 0.5, 0.4952], ["Ba", "1c", 0.5, 0, 0.2698], ["Ba", "1d", 0.5, 0.5, 0.7707], ["In", "1a", 0, 0, 0.7033], ["Sn", "1b", 0, 0.5, 0.2046], ["Sn", "1c", 0.5, 0, 0.5618], ["Sn", "1d", 0.5, 0.5, 0.0635]], "relaxed_in": "r²SCAN", "starting_structure": "a calculated one, made by putting other elements into a structure from the Materials Project or the Crystallography Open Database and relaxing it with the learned potential PET-OMat"}, "ground_state": {"method": "r²SCAN", "program": "dft", "energy_above_hull_meV_per_atom": 10, "magnetic_order": "none"}, "notes_on_the_results": {"notes": ["By Löwdin's projections, In's p orbital along the axis of Vzz holds 0.65 electrons, and the two across it 0.81 each on average. These counts move charge from anions to cations, so they compare only between sites with like neighbours, and to about 0.03 electron. In our tests an imbalance of under 0.2 electron followed the gradient poorly.", "At Ba1, Ba2, Ba3, Ba4, Sn1, Sn2 and Sn3, a coarser mesh of k-points may change the gradient by up to a quarter, or by 0.04 × 10²¹ V/m² where it is small.", "Where the asymmetry is near 1, Vzz's sign and axis say little."]}, "run_times": {"this_property": ["r²SCAN single point with electric field gradients, 2 runs (8 atoms): 21 s (616 k-points) and 35 s (1,248 k-points) on 16 vCPUs (AMD EPYC).", "r²SCAN single point (8 atoms, 288 k-points): 42 s on 4 vCPUs (AMD EPYC).", "Together these used 18 vCPU-minutes."]}}